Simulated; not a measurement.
{"formula": "CuN4S4Cl2", "space_group": "Pnma", "property": "relaxed structure and formation energy", "method": {"name": "r²SCAN+rVV10", "program": "dft", "known_error": "On crystals of molecules or chains in our tests, it missed measured formation enthalpies by 0.07 eV per atom and volumes by 3% on average. Its competing phases and elements may have used any of our builds. Put on one zero, their energies agreed within 0.13 meV per atom in nine of ten, but about one magnetic run in fifty ended in another state."}, "notes": ["The hull is built from a list of measured and predicted phases of these elements, in the same method. Most of those were relaxed by a learned potential and then loosely by DFT, which in a few left the potential's cell as it was.", "In our tests the cohesive energies of 22 transition metals missed by 0.4 eV per atom on average, and a compound carries its elements' errors in proportion.", "A label such as N1 counts that element's sites, in the structure's order.", "The formation energy is relative to fcc Cu, N₂ molecules, orthorhombic S₈ and Cl₂ molecules.", "Our list of phases has no other structure of this formula, so none was compared.", "r²SCAN binds monovalent Cu in halides too weakly against divalent Cu and the metal, by 0.3 to 0.5 eV for each Cu atom in our tests against measurement. So it makes the real CuCl, CuBr and CuI unstable, and halides with less Cu too stable.", "Its gap is called direct or indirect in the zone of the magnetic cell, which is twice as large as the crystal's primitive cell and folds its bands.", "Without a U, the gap in r²SCAN+rVV10 of a compound with moments on an open d shell can be several times too narrow.", "r²SCAN+rVV10 can choose the wrong magnetic order, or give one to a crystal that really has none."], "values": {"formation_energy_eV_per_atom": 0.173, "energy_above_hull_meV_per_atom": 410, "cohesive_energy_eV_per_atom": 3.3, "band_gap_eV": 1.1, "gap_is_direct": true, "least_direct_gap_eV": 1.1, "density_g_per_cm3": 2.66, "volume_Å3_per_atom": 18.09, "magnetic_order": "antiferromagnetic", "kind_of_order_is_decided_in_this_method": true, "net_moment_μB_per_formula_unit": 0.0, "dimensions_of_bonding": 1, "is_polar": false, "nearest_neighbours_Å": {"N–S": 1.62, "Cu–Cl": 2.28}, "neighbours": {"Cu": "4 Cl (2 at 2.28 and 2 at 2.29 Å) and 2 N at 2.55 Å", "N1": "2 S at 1.63 Å (113° apart) and 1 Cu at 2.55 Å", "N2": "2 S at 1.62 Å (114° apart)", "S1, S2 and S3": "2 N at 1.62 to 1.63 Å (104 to 105° apart)", "Cl1 and Cl2": "2 Cu at 2.28 to 2.29 Å (92° apart)"}, "shortest_distances_of_other_pairs_Å": {"Cu–Cu": 3.28}, "lowest_mixture_of_other_formulas": [{"formula": "N2", "space_group": "P4_2/mnm", "share_of_atoms": 0.364, "formation_energy_eV_per_atom": -0.047, "structure_is_from": "the Materials Project"}, {"formula": "S", "share_of_atoms": 0.364}, {"formula": "CuCl2", "space_group": "C2/m", "share_of_atoms": 0.273, "formation_energy_eV_per_atom": -0.804, "structure_is_from": "the Materials Project"}], "energy_above_that_mixture_meV_per_atom": 410}, "measured": ["Measured at an unlisted temperature: a = 18.832 Å, b = 6.586 Å and c = 6.683 Å (Thewalt, Zeitschrift für anorganische und allgemeine Chemie 462, 221, 1980; COD 1528122). The relaxed volume is 4.0% smaller. In the measured cell, the relaxed fractional coordinates put every atom within 0.17 Å of its measured place.", "Measured: volume 18.84 Å³/atom (diffraction)."], "structure": {"cell": {"a": 18.743, "b": 6.557, "c": 6.478}, "sites": [["Cu", "4a", 0, 0, 0], ["N", "8d", 0.1273, 0.0543, 0.1262], ["N", "8d", 0.2142, 0.0535, 0.4347], ["S", "4c", 0.1695, 0.25, 0.0291], ["S", "4c", 0.256, 0.25, 0.3427], ["S", "8d", 0.1302, 0.0467, 0.3774], ["Cl", "4c", 0.0152, 0.25, 0.7591], ["Cl", "4c", 0.4623, 0.25, 0.2791]], "relaxed_in": "r²SCAN+rVV10", "before_relaxation": {"source": "a measured one from the Crystallography Open Database", "space_group": "Pnma", "cell": {"a": 18.832, "b": 6.586, "c": 6.683}, "sites": [["Cu", "4a", 0, 0, 0], ["N", "8d", 0.1279, 0.0525, 0.1421], ["N", "8d", 0.2106, 0.0538, 0.4507], ["S", "4c", 0.1719, 0.25, 0.0534], ["S", "4c", 0.2533, 0.25, 0.3631], ["S", "8d", 0.1276, 0.0494, 0.386], ["Cl", "4c", 0.0187, 0.25, 0.7687], ["Cl", "4c", 0.4594, 0.25, 0.2881]]}}, "notes_on_the_results": {"notes": ["DFT reaches this structure both by itself and after a learned potential has taken the relaxation's first steps. No distortion of lower symmetry was looked for, except any that an order of spins or orbitals brings, so the crystal may be unstable against one.", "Through its 2 N and 4 Cl, Cu shares edges with 2 Cu. That count leaves out S.", "The strongest bonds, judged by their lengths, form chains, and the shortest contact between those is N–S at 3.01 Å.", "The relaxed crystal is itself among the listed phases, one from the Materials Project, and the Materials Project or the COD lists a sample in its space group."]}, "run_times": {"relaxation_and_ground_state": ["The learned potential PET-MAD, first guess at the structure, which DFT may not use (44 atoms): 15 s on 4 vCPUs (Intel Xeon).", "r²SCAN+rVV10 single point, 5 runs (44 atoms): from 18 s (18 k-points, light settings) to 98 s (24 k-points, spin-polarised, light settings) on 4 vCPUs, summing to 4.0 min.", "r²SCAN+rVV10 single point, 7 runs (spin-polarised): from 3 s (44 atoms, 18 k-points, light settings) to 5 s (88 atoms, 8 k-points, light settings) on one H100 GPU, summing to 29 s.", "r²SCAN+rVV10 single point, 9 runs (spin-polarised, light settings): from 12 s to 44 s (both of those: 44 atoms, 18 k-points) on 16 vCPUs, summing to 4.0 min.", "r²SCAN+rVV10 relaxation, 3 runs (44 atoms, spin-polarised): from 39 s (12 k-points, 7 steps) to 77 s (36 k-points, 12 steps) on 16 vCPUs (AMD EPYC), summing to 2.7 min.", "r²SCAN+rVV10 relaxation, 3 runs (spin-polarised): from 4 s (44 atoms, 64 k-points, 2 steps) to 13 s (88 atoms, 32 k-points, 7 steps) on one H100 GPU, summing to 22 s.", "r²SCAN+rVV10 single point with band energies (88 atoms, 32 k-points, bands at 22 k-points, spin-polarised): 2.0 min on 16 vCPUs (AMD EPYC).", "r²SCAN+rVV10 single point with band energies (88 atoms, 32 k-points, bands at 18 k-points, spin-polarised): 8 s on one H100 GPU.", "Together these used 2.6 vCPU-hours and 59 s of an H100."]}}